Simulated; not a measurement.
{"formula": "NdIr2Ge2", "space_group": "P4/nmm", "property": "relaxed structure and formation energy", "method": {"name": "r²SCAN", "program": "our DFT code", "known_error": "On compounds of trivalent lanthanides with 4f in the core in our tests, it missed measured volumes by 1.5% and five formation enthalpies by 0.1 eV per atom on average. Its competing phases and elements may have used one too. Put on one zero, their energies agreed within 0.13 meV per atom in nine of ten, but about one magnetic run in fifty ended in another state."}, "notes": ["A learned potential took the relaxation's first steps, and DFT finished it. No distortion of lower symmetry was looked for, except any that an order of spins or orbitals brings, so the crystal may be unstable against one.", "The values with spin–orbit coupling rest on a further run, with no atom moved. All the others leave it out. The coupling's change in the states at the Fermi level is from a coarse mesh of k-points, which in our tests left it up to 0.06 per eV per atom off.", "The hull is built from a list of measured and predicted phases of these elements, in the same method. Most of those were relaxed by a learned potential and then loosely by DFT, which in a few left the potential's cell as it was.", "The states at the Fermi level are averaged over about 0.1 eV.", "A label such as Ir1 counts that element's sites, in the structure's order.", "The formation energy is relative to double hcp Nd, fcc Ir and diamond Ge.", "Nd is calculated as trivalent, with its 4f electrons held in the core, so their moment and levels are left out. Its PAW file is pslibrary's, regenerated with an added f projector that was set by agreement with VASP.", "Holding 4f in the core leaves false steps in formation energy from one lanthanide to the next. The energy above the hull mostly cancels these steps. A frozen 4f shell overstates the lanthanides' contraction. In our r²SCAN tests against measured cells, insulators' volumes were typically 2% too large with Pr or Nd and 1 to 2% too small with Dy to Tm, against 0.5% too large with Y, La or Lu.", "Its values with spin–orbit coupling are our DFT code's without it, plus the changes that VASP finds in r²SCAN, since our DFT code can't add it with our PAW files that hold 4f electrons in the core."], "values": {"formation_energy_eV_per_atom": -0.852, "energy_above_hull_meV_per_atom": 0, "band_gap_eV": 0.0, "states_at_fermi_level_per_eV_per_atom": 0.49, "unenhanced_sommerfeld_coefficient_mJ_per_K2_per_mol_of_atoms": 1.16, "density_g_per_cm3": 12.25, "volume_Å3_per_atom": 18.27, "magnetic_order_without_4f_moments": "none", "formation_energy_with_spin_orbit_eV_per_atom": -0.85, "band_gap_with_spin_orbit_eV": 0.0, "states_at_fermi_level_with_spin_orbit_per_eV_per_atom": 0.49, "dimensions_of_bonding": 3, "is_polar": false, "nearest_neighbours_Å": {"Ir–Ge": 2.44, "Nd–Ir": 3.24}, "neighbours": {"Nd": "8 Ir (4 at 3.24 and 4 at 3.33 Å) and 8 Ge at 3.26 Å [1 more Ge at 3.88 Å]", "Ir1": "4 Ge at 2.51 Å, 4 Ir at 3.01 Å and 4 Nd at 3.33 Å", "Ir2": "5 Ge (1 at 2.44 and 4 at 2.48 Å) and 4 Nd at 3.24 Å", "Ge1": "4 Ir at 2.48 Å, 4 Ge at 3.01 Å and 4 Nd at 3.26 Å", "Ge2": "5 Ir (1 at 2.44 and 4 at 2.51 Å) and 4 Nd at 3.26 Å [1 more Nd at 3.88 Å]"}, "lowest_mixture_of_other_formulas": [{"formula": "Nd2Ir3Ge5", "space_group": "Ibam", "share_of_atoms": 0.529, "formation_energy_eV_per_atom": -0.812, "structure_is_from": "the Materials Project"}, {"formula": "NdIr2Ge", "space_group": "Cmcm", "share_of_atoms": 0.259, "formation_energy_eV_per_atom": -0.849, "structure_is_by_analogy": true}, {"formula": "Nd5Ir19Ge12", "space_group": "P-62m", "share_of_atoms": 0.212, "formation_energy_eV_per_atom": -0.664, "structure_is_by_analogy": true}], "energy_above_that_mixture_meV_per_atom": -62}, "structure": {"origin_choice": 2, "cell": {"a": 4.262, "c": 10.059}, "sites": [["Nd", "2c", 0.25, 0.25, 0.255], ["Ir", "2a", 0.75, 0.25, 0], ["Ir", "2c", 0.25, 0.25, 0.6263], ["Ge", "2b", 0.75, 0.25, 0.5], ["Ge", "2c", 0.25, 0.25, 0.8689]], "relaxed_in": "r²SCAN", "before_relaxation": {"source": "a calculated one from the Materials Project", "space_group": "P4/nmm", "origin_choice": 2, "cell": {"a": 4.267, "c": 10.054}, "sites": [["Nd", "2c", 0.25, 0.25, 0.2557], ["Ir", "2a", 0.75, 0.25, 0], ["Ir", "2c", 0.25, 0.25, 0.6267], ["Ge", "2b", 0.75, 0.25, 0.5], ["Ge", "2c", 0.25, 0.25, 0.869]]}}, "notes_on_the_results": {"notes": ["Another structure of this formula, one built by analogy with a form of NdRh₂Ge₂, in space group I4/mmm, lies 5 meV per atom above the crystal, which counts as a tie, and has nearly the same volume.", "The relaxed crystal is itself among the listed phases, one from the Materials Project, and the Materials Project or the COD lists a sample in its space group.", "No lower state came from starting with parallel or opposed spins."]}, "run_times": {"relaxation_and_ground_state": ["The learned potential PET-OMat, first guess at the structure, which DFT may not use (10 atoms): 7 s on 4 vCPUs (AMD EPYC).", "Our DFT code, r²SCAN single point, 10 runs (10 atoms): from 10 s (192 k-points, light settings) to 37 s (192 k-points, spin-polarised, light settings) on 4 vCPUs (AMD EPYC), summing to 2.8 min.", "Our DFT code, r²SCAN single point, 3 runs (20 atoms, spin-polarised, light settings): from 11 s (98 k-points) to 24 s (128 k-points) on 16 vCPUs (AMD EPYC), summing to 57 s.", "Our DFT code, r²SCAN relaxation (10 atoms, 196 k-points, 5 steps): 19 s on 4 vCPUs (AMD EPYC).", "Our DFT code, r²SCAN single point with band energies (10 atoms, 256 k-points, bands at 126 k-points): 10 s on 16 vCPUs (AMD EPYC)."]}}